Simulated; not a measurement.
{"formula": "FeNiIr2", "space_group": "I-4m2", "property": "band gap", "method": {"name": "HSE06, without phonons or spin–orbit coupling", "program": "dft", "known_error": "In our tests HSE06 closed several narrow gaps, of up to 0.3 eV, and an optical one of 0.75 eV. A zero can also be false where the real crystal has a lower symmetry."}, "notes": ["The remaining notes are on the crystal's structure and ground state.", "r²SCAN puts the magnetic metals Cr, Fe and Co too low in energy beside many of their compounds, so one that has been made can seem unstable, most of all where that element is among its competing phases.", "r²SCAN can give a metal moments that are too large, or that the real one lacks, and can choose the wrong order."], "structure": {"cell": {"a": 3.7, "c": 7.529}, "sites": [["Fe", "2a", 0, 0, 0], ["Ni", "2c", 0, 0.5, 0.25], ["Ir", "2b", 0, 0, 0.5], ["Ir", "2d", 0, 0.5, 0.75]], "relaxed_in": "r²SCAN", "starting_structure": "a calculated one from the Alexandria database"}, "values": {"band_gap_eV": 0.0}, "ground_state": {"method": "r²SCAN", "program": "dft", "energy_above_hull_meV_per_atom": 52, "band_gap_eV": 0.0, "band_gap_with_spin_orbit_eV": 0.0, "magnetic_order": "ferromagnetic"}, "notes_on_the_results": {"notes": ["Neither spin has a gap at the Fermi level in HSE06."]}, "run_times": {"this_property": ["HSE06 single point with band energies (4 atoms, 432 k-points, bands at 9 k-points, spin-polarised): 33 s on 16 vCPUs (AMD EPYC).", "HSE06 single point (4 atoms, 432 k-points, spin-polarised): 28 s on 16 vCPUs (AMD EPYC).", "Together these used 16 vCPU-minutes."]}}